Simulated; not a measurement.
{"compound": "In(dmap)2Cl", "formula": "C10H24ClInN2O2", "g_per_mol": 354.6, "ligands_with_charges_guessed_from_their_bond_lengths": {"dmap": "CN(C)CC(C)[O-], bound by 1 N and 1 O in the start", "Cl": "[Cl-], bound by 1 Cl in the start"}, "crystal": "This packing is hypothetical. The start is the measured structure of Ga(dmap)2Cl (at 150 K, Basharat et al., 2008, doi:10.1039/b801579a; COD 7051961), with its Ga replaced by In. A real crystal of the compound, if there is one, may pack or join in another way, which would probably make it less volatile. As it's used here, it's in P-1 and is made of molecules, with 2 C10H24ClInN2O2 in a primitive cell.", "method": "Plane-wave PAW DFT in VASP 6.6.1, at 520 eV, without spin–orbit coupling. rev-vdW-DF2 relaxed the crystal, with its cell and in its starting symmetry unless a mode at Γ proved clearly unstable, and the free molecule. r²SCAN-D4, r²SCAN+rVV10 and, in all but the dearest crystals, PBE0-D4 are single points on those structures. The compound is taken to stay this crystal and to evaporate whole: melting, other crystal forms, the loss of a ligand and decomposition weren't calculated, so a value doesn't show that it can be sublimed. Each molecule is in a cube that keeps it over 9 Å from its images, with a dipole correction. The crystal's k-mesh is 2×2×2 for its energies, in a primitive cell of 7.9×8.1×12.2 Å. PBE0's exact exchange is cut off at 7 Å in both phases. No larger or smaller molecule was tried in the vapour. Its vibrations weren't calculated, so it has no vapour pressure, and the crystal's stability is untested.", "known_errors": ["In a check against measurements, rev-vdW-DF2 met our marks for enthalpies and temperatures, but missed our mark for changes between like compounds. They're mostly halides, carbonyls, cyclopentadienyls and β-diketonates, with no amide or alkoxide. Some vibrations, single points and gases' shapes were redone after its first scores.", "On 69 measured crystals the enthalpy's mean error was 13% in rev-vdW-DF2, 13% in r²SCAN-D4, 19% in r²SCAN+rVV10 and 11% in PBE0-D4, with biases of +8%, +3%, +17% and +3%. Part of that is the measurements', as two of one compound differ by 13% on average, in the 39 that have several. In rev-vdW-DF2 the change between 92 like pairs was off by 14 kJ/mol (81% of its mean size), with the right sign in 40 of the 53 changes of 10 kJ/mol or more.", "On 29, the kelvins at which a measured pressure is reached were off by 8%, 12%, 8% and 12%, in that order of methods, and the pressures by a mean 1.0, 1.6, 1.0 and 1.7 powers of ten. For the 16 metal-organics, hypothetical packings included, log10 of the calculated pressure over the measured one averaged +1.2, +1.9, +0.1 and +2.4, and 9 M(acac)3's entropies of sublimation were 12 to 20% too high, which r²SCAN+rVV10's high enthalpies offset.", "Hypothetical packings were off by 24% in 25 enthalpies and 15% in 6 temperatures, in rev-vdW-DF2. The worst temperature, ZrBr4's, was off by -44%.", "A second DFT program, our DFT code, repeated 44 early crystals' static energies on the same structures. It differed by a mean 1.5% in r²SCAN+rVV10, but was always lower in rev-vdW-DF2: by 4 to 7% for compounds with carbon, and by up to 18% for halides.", "In small crystals, 680 eV (six tested) or finer grids (five) moved the static energies by 0.6% at most. Another 3 Å on the least vacuum and the mesh's least repeat (eleven) moved them by up to 0.3%, or 2% in SbI3. A larger cell for the vibrations moved six crystals' entropies by up to 1.6%, and their lowest optical modes by up to 7%, but in 39 whose first cell had forces of over 0.04 eV/Å it moved the entropy by up to 6%, and in 17 of those a low mode by 10 to 58%. ", "For a random 30 early molecules of over 35 atoms, a longer search of the gas's shapes, from another seed, gained at most 0.6 kJ/mol (0.3% of the static energy). "], "spin": {"net_unpaired_electrons": "0", "about": "No other spin of the crystal's own molecule was calculated."}, "sublimation": [{"change": "In(dmap)2Cl, crystal → In(dmap)2Cl, gas", "static_energy_kJ_per_mol": {"rev-vdW-DF2": 113.9, "r²SCAN-D4": 104.1, "r²SCAN+rVV10": 118.9, "PBE0-D4": 101.0, "range": "17.9 kJ/mol, 16% of their mean size"}, "enthalpy_at_298_K_kJ_per_mol_guessed_as_2RT_less": {"rev-vdW-DF2": 108.9, "r²SCAN-D4": 99.1, "r²SCAN+rVV10": 113.9, "PBE0-D4": 96.1, "range": "17.8 kJ/mol, 17% of their mean size"}}], "parts_of_the_first_static_energy_kJ_per_mol": {"parting_the_rigid_molecules_in_rev-vdW-DF2": 117.9, "their_relaxing_in_the_gas_in_rev-vdW-DF2": -4.0, "the_D4_term_of_r²SCAN-D4": 61.3, "the_D4_term_of_PBE0-D4": 100.2}, "in_rev-vdW-DF2": {"mean_bonds_Å": {"relaxed_crystal": {"In–Cl": 2.41, "In–O": 2.08, "In–N": 2.33}, "gas": {"In–Cl": 2.399, "In–O": 2.074, "In–N": 2.368}}, "crystal": {"density_g_per_cm3": 1.58, "short_contacts_between_molecules_Å": {"O···H": 2.23, "Cl···H": 2.78, "C···H": 2.86, "In···C": 4.31}, "space_group": "P-1", "hall_symbol": "-P 1", "cell_Å_and_degrees": [7.87, 8.078, 12.207, 99.576, 94.307, 101.509], "fractional_sites": "In 0.4977 0.5136 0.2486; Cl 0.6647 0.2927 0.2369; O 0.3658 0.5791 0.1135; O 0.4751 0.6595 0.4019; N 0.7120 0.7340 0.2113; N 0.2348 0.3571 0.2895; C 0.3117 0.8439 0.0684; C 0.2514 0.7868 0.4817; C 0.4473 0.7357 0.0838; C 0.3093 0.6199 0.4407; C 0.8251 0.8253 0.3141; C 0.8174 0.6765 0.1232; C 0.1185 0.2703 0.1867; C 0.2593 0.2331 0.3624; C 0.5960 0.8412 0.1727; C 0.1705 0.5039 0.3492; H 0.2096 0.7750 0.0004; H 0.3714 0.9692 0.0480; H 0.2508 0.8670 0.1466; H 0.3493 0.8689 0.5479; H 0.1251 0.7624 0.5166; H 0.2394 0.8567 0.4121; H 0.5024 0.7076 0.0031; H 0.3192 0.5519 0.5124; H 0.9145 0.9409 0.2978; H 0.9034 0.7390 0.3430; H 0.7437 0.8629 0.3791; H 0.9037 0.7896 0.1013; H 0.7335 0.6016 0.0478; H 0.8987 0.5945 0.1545; H 0.9875 0.2136 0.2070; H 0.1755 0.1680 0.1423; H 0.1075 0.3645 0.1325; H 0.3501 0.2953 0.4377; H 0.3132 0.1305 0.3157; H 0.1322 0.1755 0.3884; H 0.6728 0.9491 0.1400; H 0.5393 0.8961 0.2468; H 0.0485 0.4563 0.3849; H 0.1403 0.5797 0.2856"}, "gas": {"In(dmap)2Cl": {"search": "The learned potential OrbMol-v2 relaxed 16 shaken starts, with any groups turned, and no other isomer tried. DFT relaxed the shape that it has in the crystal's start, and the potential's lowest. They ended within 0.3 kJ/mol.", "ligand_atoms_at_bonding_distance": "In has 1 Cl and 2 N and 2 O", "dipole_D": 2.14, "structure_Å": "In -0.302 0.033 -0.187; Cl -2.334 0.255 -1.443; O 0.498 1.612 0.895; O 0.757 -1.749 -0.118; N 1.212 0.897 -1.790; N -1.201 -0.899 1.797; C 2.504 2.892 1.213; C 1.710 -3.353 1.392; C 1.469 2.376 0.216; C 0.458 -2.587 0.975; C 1.855 -0.179 -2.566; C 0.571 1.869 -2.694; C -1.441 0.134 2.822; C -2.434 -1.665 1.542; C 2.176 1.553 -0.876; C -0.075 -1.783 2.175; H 2.004 3.486 1.990; H 3.259 3.527 0.719; H 3.013 2.045 1.700; H 2.089 -3.933 0.540; H 1.501 -4.047 2.223; H 2.496 -2.647 1.706; H 0.990 3.260 -0.266; H -0.317 -3.334 0.682; H 2.665 0.228 -3.202; H 1.103 -0.657 -3.210; H 2.254 -0.934 -1.877; H 0.060 2.648 -2.114; H -0.178 1.353 -3.308; H 1.328 2.342 -3.349; H -0.539 0.747 2.938; H -1.717 -0.332 3.788; H -2.264 0.784 2.493; H -3.223 -0.981 1.205; H -2.760 -2.185 2.464; H -2.264 -2.407 0.752; H 2.877 2.187 -1.458; H 2.753 0.750 -0.385; H -0.385 -2.459 2.998; H 0.737 -1.132 2.543"}}}, "run_times": ["r²SCAN single point on a molecule, to choose its spin, in VASP (40 atoms): 61 s on 16 vCPUs (AMD EPYC).", "rev-vdW-DF2 relaxation of a crystal and its cell in VASP (80 atoms): 1,028 s on 16 vCPUs (AMD EPYC).", "single points on a crystal, up to r²SCAN+rVV10, in VASP (80 atoms): 347 s on 16 vCPUs (AMD EPYC).", "single points on a crystal, up to PBE0, in VASP (80 atoms): 2,299 s on 16 vCPUs (AMD EPYC).", "rev-vdW-DF2 single point on a molecule in its crystal's shape, in VASP (40 atoms): 95 s on 16 vCPUs (AMD EPYC).", "a search of a molecule's shapes, with the learned potential OrbMol-v2 (40 atoms): 35 s on 8 vCPUs (Intel Xeon).", "rev-vdW-DF2 relaxation of a molecule in VASP, 2 runs (40 atoms): 482 to 569 s each on 16 vCPUs (AMD EPYC).", "single points on a molecule, up to r²SCAN+rVV10, in VASP (40 atoms): 502 s on 16 vCPUs (AMD EPYC).", "single points on a molecule, up to PBE0, in VASP (40 atoms): 386 s on 16 vCPUs (AMD EPYC)."]}